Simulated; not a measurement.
{"formula": "Tl6SeI4", "space_group": "P4/mnc", "property": "relaxed structure and ground state", "method": {"name": "r²SCAN", "program": "dft", "spin_orbit_shift_from": {"band gap": "r²SCAN+SOC", "formation energy": "r²SCAN+SOC"}, "in_general": "The crystal is relaxed with density functional theory in a plane-wave PAW code, using r²SCAN, a meta-GGA functional, with spin. DFT starts from a learned potential's guess (PET-MAD or PET-OMat) where that lies near the starting structure, and from the starting structure too where the guess goes far. A few collinear magnetic orders are tried wherever a moment survives, and the relaxation keeps the starting symmetry unless such an order lowers it. All this is at 0 K, for perfectly ordered crystals, without zero-point energy, spin–orbit coupling, a Hubbard U or long-range dispersion forces."}, "caution": "Some of these results are doubtful; see the notes after them.", "values": {"volume_Å3_per_atom": 39.05, "density_g_per_cm3": 7.01, "formation_energy_eV_per_atom": -0.689, "cohesive_energy_eV_per_atom": 2.51, "band_gap_eV": 1.91, "least_direct_gap_eV": 1.91, "formation_energy_with_spin_orbit_eV_per_atom": -0.609, "band_gap_with_spin_orbit_eV": 1.65, "magnetic_order": "none"}, "structure": {"cell": {"a": 9.333, "c": 9.864}, "sites": [["Tl", "4e", 0, 0, 0.3022], ["Tl", "8h", 0.1027, 0.3133, 0], ["Se", "2a", 0, 0, 0], ["I", "8g", 0.1674, 0.6674, 0.25]], "relaxed_in": "r²SCAN", "starting_structure": "a measured one from the Crystallography Open Database", "before_relaxation": {"space_group": "P4/mnc", "cell": {"a": 9.178, "c": 9.675}, "sites": [["Tl", "4e", 0, 0, 0.3054], ["Tl", "8h", 0.1095, 0.317, 0], ["Se", "2a", 0, 0, 0], ["I", "8g", 0.163, 0.663, 0.25]]}}, "measured": ["Measured at an unlisted temperature: a = 9.178 Å and c = 9.675 Å (Johnsen et al., Journal of the American Chemical Society, 2011; COD 4106340). The relaxed volume is 5.4% larger. In the measured cell, the relaxed fractional coordinates put every atom within 0.08 Å of its measured place."], "notes_on_the_results": {"notes": ["Relaxed Tl₆SeI₄: space group P4/mnc, 22 atoms in the primitive cell, 39.05 Å³ per atom, 7.01 g/cm³", "Neighbours: Tl1 has 1 Se at 2.98 Å and 4 I at 3.51 Å. Tl2 has 1 Se at 3.08 Å, 6 I (2 at 3.53, 2 at 3.54 and 2 at 4.17 Å) and 1 Tl at 3.98 Å. Se has 6 Tl (2 at 2.98 and 4 at 3.08 Å). I has 8 Tl (6 at 3.51 to 3.54 and 2 at 4.17 Å). The shortest Tl–Tl distance is 3.90 Å.", "Formation energy: −0.689 eV per atom, from hcp Tl (space group P6_3/mmc), trigonal Se (space group P3_121) and solid I₂ (space group Cmce).", "Magnetism: no moments survive from a start with parallel spins.", "Band gap (r²SCAN): 1.91 eV, direct, at Γ.", "Band gap in r²SCAN, with spin–orbit coupling: 1.65 eV, against 1.91 eV without it. The edges weren't searched for, so the gap with it may be narrower. With it the gap is direct, or nearly so.", "In r²SCAN the coupling raises the formation energy by 0.080 eV per atom, to −0.609."], "on_the_method": {"caveats": ["The edges weren't searched for, so the gap with spin–orbit coupling may be narrower. With it the gap is direct, or nearly so."]}}, "run_times": {"this_calculation": ["r²SCAN single point, 2 runs (22 atoms): 14 s (8 k-points) and 53 s (3×3×3 k-mesh, spin-polarised) on 4 vCPUs (AMD EPYC).", "r²SCAN relaxation, 2 runs (22 atoms): 10 s (54 k-points, 2 steps) and 13 s (3×3×3 k-mesh, 5 steps) on 16 vCPUs (AMD EPYC).", "r²SCAN single point with band energies (22 atoms, 3×3×3 k-mesh, bands at 52 k-points): 23 s on 16 vCPUs (AMD EPYC).", "r²SCAN single point with band energies (22 atoms, 3×3×3 k-mesh, bands at 5 k-points): 22 s on 4 vCPUs (AMD EPYC).", "r²SCAN+SOC single point with band energies (22 atoms, 8 k-points, bands at 10 k-points): 1.7 min on 16 vCPUs (AMD EPYC).", "Together these used 45 vCPU-minutes."]}}